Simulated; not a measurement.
{"formula": "SrGaSi", "space_group": "P6_3/mmc", "property": "relaxed structure and formation energy", "method": {"name": "r²SCAN", "program": "dft", "known_error": "On alloys and other crystals with few anions or none in our tests, it missed measured formation enthalpies by 0.05 eV per atom and volumes by 1.5% on average. Its competing phases and elements may have used any of our builds. Put on one zero, their energies agreed within 0.13 meV per atom in nine of ten, but about one magnetic run in fifty ended in another state."}, "notes": ["A learned potential took the relaxation's first steps, and DFT finished it. No distortion of lower symmetry was looked for, except any that an order of spins or orbitals brings, so the crystal may be unstable against one.", "The hull is built from a list of measured and predicted phases of these elements, in the same method. Most of those were relaxed by a learned potential and then loosely by DFT, which in a few left the potential's cell as it was.", "The states at the Fermi level are averaged over about 0.1 eV.", "A label such as Sr1 counts that element's sites, in the structure's order.", "The formation energy is relative to fcc Sr (ferromagnetic in r²SCAN, unlike the real metal; the moments lower that metal by about 8 meV per Sr atom), α-Ga and diamond Si."], "caution": "Some of these results are doubtful; see the notes after them.", "values": {"formation_energy_eV_per_atom": -0.552, "energy_above_hull_meV_per_atom": 0, "cohesive_energy_eV_per_atom": 3.65, "band_gap_eV": 0.0, "states_at_fermi_level_per_eV_per_atom": 0.34, "unenhanced_sommerfeld_coefficient_mJ_per_K2_per_mol_of_atoms": 0.8, "density_g_per_cm3": 4.3, "volume_Å3_per_atom": 23.89, "magnetic_order": "none", "dimensions_of_bonding": 3, "is_polar": false, "nearest_neighbours_Å": {"Ga–Si": 2.41, "Sr–Ga": 3.33, "Sr–Si": 3.34}, "neighbours": {"Sr1": "6 Si at 3.34 Å and 6 Ga at 3.43 Å", "Sr2": "6 Ga at 3.33 Å and 6 Si at 3.42 Å", "Ga": "3 Si at 2.41 Å and 6 Sr (3 at 3.33 and 3 at 3.43 Å)", "Si": "3 Ga at 2.41 Å and 6 Sr (3 at 3.34 and 3 at 3.42 Å)"}, "lowest_mixture_of_other_formulas": [{"formula": "Sr3Ga4Si2", "space_group": "C2/m", "share_of_atoms": 0.75, "formation_energy_eV_per_atom": -0.589, "structure_is_from": "Alexandria"}, {"formula": "SrSi2", "space_group": "P4_132", "share_of_atoms": 0.25, "formation_energy_eV_per_atom": -0.424, "structure_is_from": "the Materials Project"}], "energy_above_that_mixture_meV_per_atom": -4}, "structure": {"cell": {"a": 4.176, "c": 18.978}, "sites": [["Sr", "2a", 0, 0, 0], ["Sr", "2b", 0, 0, 0.25], ["Ga", "4f", "1/3", "2/3", 0.1288], ["Si", "4f", "1/3", "2/3", 0.6219]], "relaxed_in": "r²SCAN", "before_relaxation": {"source": "a calculated one from the Alexandria database", "space_group": "P6_3/mmc", "cell": {"a": 4.199, "c": 19.079}, "sites": [["Sr", "2a", 0, 0, 0], ["Sr", "2b", 0, 0, 0.25], ["Ga", "4f", "1/3", "2/3", 0.1322], ["Si", "4f", "1/3", "2/3", 0.6186]]}}, "notes_on_the_results": {"notes": ["Another structure of this formula, one from the Materials Project in space group P-6m2, lies 1 meV per atom below the crystal, which counts as a tie, and has nearly the same volume.", "No moments survive from a start with parallel spins."]}, "run_times": {"relaxation_and_ground_state": ["The learned potential PET-MAD, first guess at the structure, which DFT may not use (12 atoms): 14 s on 4 vCPUs (AMD EPYC).", "r²SCAN single point, 4 runs (12 atoms): from 14 s (162 k-points, light settings) to 26 s (162 k-points, spin-polarised, light settings) on 4 vCPUs (Intel Xeon), summing to 88 s.", "r²SCAN relaxation (12 atoms, 162 k-points, 8 steps): 11 s on 16 vCPUs (Intel Xeon).", "r²SCAN single point with band energies (12 atoms, 300 k-points, bands at 96 k-points): 17 s on 16 vCPUs (Intel Xeon).", "Together these used 14 vCPU-minutes."]}}